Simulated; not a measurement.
{"formula": "TiPtSn", "space_group": "F-43m", "property": "relaxed structure and ground state", "method": {"name": "SCAN", "program": "VASP 6.6.1", "in_general": "The crystal is relaxed with density functional theory in VASP, a plane-wave PAW code, using SCAN, a meta-GGA functional, with spin. DFT starts from a learned potential's guess (PET-MAD or PET-OMat) where that lies near the starting structure, and from the starting structure too where the guess goes far. A few collinear magnetic orders are tried wherever a moment survives, and the relaxation keeps the starting symmetry unless such an order lowers it. All this is at 0 K, for perfectly ordered crystals, without zero-point energy, spin–orbit coupling, a Hubbard U or long-range dispersion forces. VASP gives the energies, forces and stresses, and our own optimiser moves the atoms and the cell, with the stress corrected for the finite cutoff."}, "structure": {"cell": {"a": 6.149}, "sites": [["Ti", "4a", 0, 0, 0], ["Pt", "4c", 0.25, 0.25, 0.25], ["Sn", "4b", 0.5, 0.5, 0.5]], "relaxed_in": "SCAN", "starting_structure": "a measured one from the Crystallography Open Database", "before_relaxation": {"space_group": "F-43m", "cell": {"a": 6.16}, "sites": [["Ti", "4a", 0, 0, 0], ["Pt", "4c", 0.25, 0.25, 0.25], ["Sn", "4b", 0.5, 0.5, 0.5]]}}, "values": {"volume_Å3_per_atom": 19.37, "density_g_per_cm3": 10.33, "formation_energy_eV_per_atom": -1.111, "band_gap_eV": 1.05, "least_direct_gap_eV": 1.75, "magnetic_order": "none"}, "measured": ["Measured at an unlisted temperature: a = 6.160 Å (Palstra et al., Journal of Magnetism and Magnetic Materials 67, 331, 1987; COD 1522660). The relaxed volume is 0.5% smaller."], "notes_on_the_results": {"notes": ["Relaxed TiPtSn: space group F-43m, 3 atoms in the primitive cell, 19.37 Å³ per atom, 10.33 g/cm³", "Neighbours: Ti has 4 Pt at 2.66 Å and 6 Sn at 3.07 Å. Pt has 4 Ti at 2.66 Å and 4 Sn at 2.66 Å. Sn has 4 Pt at 2.66 Å and 6 Ti at 3.07 Å.", "Formation energy: −1.111 eV per atom, from ω-Ti (space group P6/mmm, ferrimagnetic in SCAN, unlike the real metal; SCAN puts this form 27 meV per atom lower than hcp Ti), fcc Pt (space group Fm-3m, ferromagnetic in SCAN, unlike the real metal) and grey Sn (space group Fd-3m).", "Magnetism: no moments survive from a start with parallel spins.", "Band gap (SCAN): 1.05 eV, indirect, from Γ to X. The least direct gap is 1.75 eV, at a point near k = (0.29, 0.29, 0). Here k is in the reciprocal axes of the conventional cell."]}, "run_times": {"this_calculation": ["VASP, SCAN single point, 2 runs (3 atoms): 47 s (5×5×5 k-mesh, spin-polarised, light settings) and 47 s (7×7×7 k-mesh) on 4 vCPUs.", "The learned potential PET-OMat, finite-difference Hessian to precondition DFT's relaxation (3 atoms): 12 s on 4 vCPUs (AMD EPYC).", "VASP, SCAN relaxation (3 atoms, 5×5×5 k-mesh, 2 steps): 82 s on 4 vCPUs (AMD EPYC).", "VASP, SCAN single point with band energies (3 atoms, 6×6×6 k-mesh, bands at 61 k-points): 98 s on 4 vCPUs (Intel Xeon).", "Together these used 19 vCPU-minutes."]}}